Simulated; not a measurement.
{"formula": "MoSeS", "space_group": "R3m", "property": "Pockels effect", "method": {"name": "r²SCAN perturbation theory for χ⁽²⁾, the Raman tensors and the Born charges, and r²SCAN+rVV10 finite displacements for the vibrations at Γ, in a clamped cell at 0 K and at low optical frequency", "program": "The DFT code, with our own scripts for combining those by Veithen, Gonze and Ghosez's formula", "known_error": "In our tests on three crystals whose gaps in r²SCAN are under 1.5 eV, CdSe's r was 0.9 times the measured one, GaAs's 1.4 times, and CuCl's had the wrong sign."}, "notes": ["r is in Voigt's notation, with x along a and z along c. Symmetry gives the entries that aren't listed, and all change sign in the inverted crystal.", "Each largest value is over all polarisations of the light and directions of the field. The field's sense, which isn't given, is the one that makes r positive, and its parts' signs follow that.", "A field E changes the refractive index n by −n³rE/2."], "caution": "The crystal's structure or ground state is in some doubt; see the notes after the results.", "values": {"largest_r_pm_per_V": 7.01, "largest_n3r_pm_per_V": 116, "largest_n3r_over_the_permittivity_along_the_field_pm_per_V": 17.7, "of_the_largest_r": {"light_polarised": "along c", "field": "along c", "electrons_part_pm_per_V": 6.46, "ions_part_pm_per_V": 0.55, "clamped_permittivity_along_the_field": 6.55, "vibrations_that_give_most": [{"frequency_cm-1": 298, "part_pm_per_V": 0.63, "kinetic_energy": "61% on Se, 21% on Mo and 18% on S"}, {"frequency_cm-1": 440, "part_pm_per_V": -0.08, "kinetic_energy": "67% on S and 32% on Mo"}]}, "r_pm_per_V": {"r33": 7.01, "r51": 0.34, "r13": 0.18, "r22": 0.11}, "electrons_parts_pm_per_V": {"r33": 6.46, "r51": 0.27, "r13": 0.11, "r22": 0.0}, "ions_parts_pm_per_V": {"r33": 0.55, "r51": 0.07, "r13": 0.07, "r22": 0.1}, "refractive_indices_for_light_polarised": {"across c": 3.949, "along c": 2.547}}, "structure": {"cell": {"a": 3.241, "c": 19.07}, "sites": [["Mo", "3a", 0, 0, 0], ["Se", "3a", 0, 0, 0.2447], ["S", "3a", 0, 0, 0.4131]], "relaxed_in": "r²SCAN+rVV10", "starting_structure": "a calculated one from the Open Quantum Materials Database"}, "ground_state": {"method": "r²SCAN+rVV10", "program": "dft", "energy_above_hull_meV_per_atom": 7, "magnetic_order": "none"}, "notes_on_the_results": {"notes": ["The electrons' response keeps r²SCAN's own gap, which is about 1.1 eV on its k-mesh, though a mesh can miss the band edges. The cell is clamped, as above its acoustic resonances, so the part that a piezoelectric strain adds is left out.", "The product n³r is largest for about the same light and field as r.", "The ratio of n³r to the clamped permittivity along the field is largest for about the same light and field as r.", "The remaining notes are on the crystal's structure and ground state.", "At its size, the gap in r²SCAN+rVV10 is typically 20 to 40% too narrow, by our tests, and can be under half the real one."]}, "run_times": {"this_property": ["r²SCAN DFPT Raman tensors and χ⁽²⁾ with their ground state (3 atoms, 7×7×7 k-mesh, 10×10×10 k-mesh for the density and further k-points of its own for the field's response): 32 s on 16 vCPUs (AMD EPYC).", "r²SCAN+rVV10 finite-difference Γ-point phonons with their ground state (3 atoms, 338 k-points): 22 s on 4 vCPUs (AMD EPYC).", "r²SCAN DFPT permittivity and Born charges with their ground state (3 atoms, 338 k-points, further k-points of its own for the field's response): 16 s on 4 vCPUs (AMD EPYC).", "Together these used 11 vCPU-minutes."]}}